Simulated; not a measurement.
{"formula": "AcFeO3", "space_group": "Imma", "property": "band gap", "method": {"name": "HSE06, without phonons or spin–orbit coupling, but for the values that name the coupling", "program": "dft", "known_error": "In our tests on 44 magnetic insulators of 3d metals, HSE06 missed the measured gap, mostly an edge of absorption, by 0.7 eV on average, and was usually too wide."}, "notes": ["Excitations within a partly filled d shell can absorb light far below this gap.", "That is with the moments along c, and is only an estimate, since a magnet's band edges may be other states in the two methods.", "Coordinates of k are in the reciprocal axes of the conventional cell.", "The remaining notes are on the crystal's structure and ground state.", "r²SCAN+U can choose the wrong magnetic order, or give one to a crystal that really has none."], "structure": {"cell": {"a": 5.627, "b": 7.953, "c": 5.674}, "sites": [["Fe", "4a", 0, 0, 0], ["Ac", "4e", 0, 0.25, 0.4974], ["O", "4e", 0, 0.25, 0.9463], ["O", "8g", 0.25, 0.0284, 0.25]], "relaxed_in": "r²SCAN+U (U = 2.5 eV on Fe)", "starting_structure": "a calculated one from the Open Quantum Materials Database"}, "values": {"band_gap_eV": 3.69, "gap_type": "indirect", "valence_top_at": "zone-boundary point k = (0, 0.5, 0.5)", "conduction_bottom_at": "zone-boundary point k = (0, 1, 0)", "least_direct_gap_eV": 3.75, "least_direct_gap_at": "zone-boundary point k = (0, 0.5, 0.5)", "band_gap_with_spin_orbit_eV": 3.68, "sizes_of_the_largest_moments_within_atomic_spheres_μB": {"Fe": 3.97}}, "ground_state": {"method": "r²SCAN+U", "program": "dft", "energy_above_hull_meV_per_atom": 0, "band_gap_eV": 2.75, "band_gap_with_spin_orbit_eV": 2.75, "magnetic_order": "antiferromagnetic"}, "notes_on_the_results": {"notes": ["The gap with spin–orbit coupling is HSE06's, less the 0.01 eV that the coupling takes from the gap in r²SCAN+U on this structure.", "The remaining notes are on the crystal's structure and ground state.", "The crystal's relaxation began in space group Pnma with 20 atoms in the primitive cell, and ended within 0.03 Å of the higher symmetry of space group Imma."]}, "run_times": {"this_property": ["HSE06 single point with band energies (10 atoms, 4×4×4 k-mesh, bands at 3 k-points, spin-polarised): 41 s on 16 vCPUs (Intel Xeon)."]}}